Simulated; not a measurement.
{"material": "Pnma PtSi(011) on Pnma IrGe(011)", "family": "joints between two conductors", "design": {"substrate": "IrGe", "film": "PtSi", "fit": 1}, "method": "One abrupt interface between two stoichiometric slabs in vacuum, at 0 K, with the film strained to the substrate. Indices are on the axes of each space group's standard setting. Each crystal was relaxed beforehand in r²SCAN+rVV10 in VASP. The learned potential PET-MAD ranked its faces and endings, and with D3 chose the arrangement, and but for magnetic metals and some other magnets set the film's thinning and inner displacements and each slab's far face, which DFT holds as they are. r²SCAN+rVV10 in our DFT code (PAW, 480 eV, dipole correction) relaxed up to 6 Å on each side of the interface, and the same atoms of each slab alone, for up to three pairs of endings. The values are those of the pair with the highest work of separation less the cost of its two cuts, which is the potential's less what the bare slabs gain in DFT.", "check_against_measurements": {"summary": "The works were compared with published values for 30 pairs. The 6 pairs of solid elements, whose values rest on estimated surface energies, were 0.27 J/m² off (root mean square), but the 24 of a metal on a carbide, nitride or boride, mostly measured as liquid drops and then raised by 28% (the median by which the solid metals' calculated surface energies exceed their liquids' measured surface tensions), were 1.3 J/m² too high on average, and their differences hardly beat predicting none (1.15 against 1.26 J/m²). The work functions of 41 faces, nearly all of elements, were 0.31 eV off, and 0.11 eV too low on average. Works between other compounds, and the distance, are unchecked. About a fifth of the library was added after this comparison: most of its magnets, ordered alloys and semimetals, every crystal of over 24 atoms, and those with Pr, Nd or a noble gas.", "properties": {"work of separation": {"bar": "missed, with an error in a change of 1.18 J/m², against a bar of 0.45 and 1.44 for predicting no change", "least_change_taken_as_resolved": "1.45 J/m²"}, "contact potential": {"bar": "missed, with an error in a change of 0.41 eV, against a bar of 0.30 and 0.82 for predicting no change", "least_change_taken_as_resolved": "0.45 eV"}}}, "warnings": ["Nothing tests how far the two crystals would react in time, or whether this interface could be grown. Other faces, endings or oxygen contents can give very different values."], "substrate": {"formula": "IrGe", "space_group": "Pnma", "lattice_lengths_A": [5.56, 3.551, 6.255], "face": "(011)", "cells_in_the_ending": 1, "outer_planes_before_relaxing": "Ge₂, Ir₄ at 1.0 Å, Ge₂ at 2.0 Å", "on_the_relaxed_bare_face": "each element's outermost atom lies at a depth of 0.0 Å for Ge and 0.7 Å for Ir", "bare_work_function_eV": 4.8}, "film": {"formula": "PtSi", "space_group": "Pnma", "lattice_lengths_A": [5.611, 3.606, 5.932], "face": "(011)", "cells_in_the_ending": 1, "outer_planes_before_relaxing": "Si₂, Pt₂ at 0.9 Å, Pt₂ at 1.2 Å, Si₂ at 2.1 Å", "on_the_relaxed_bare_face": "each element's outermost atom lies at a depth of 0.0 Å for Si and 0.9 Å for Pt", "note": "The lattice lengths are the unstrained crystal's, and the bare levels the strained film's.", "bare_work_function_eV": 5.03}, "fit": "1 cell of PtSi(011) on 1 of IrGe(011), with [100] along [100], in 40.0 Å² and 64 atoms; the film is strained by +3.6% and −0.9% in the plane and −1.0% along its normal", "values": {"work_of_separation_J_per_m2": 3.59, "shortest_distance_across_A": 2.34, "contact_potential_eV": 0.23}, "standard_errors": {}, "definitions": {"work_of_separation_J_per_m2": "The energy to part the interface into two relaxed slabs, with the film still strained.", "shortest_distance_across_A": "The shortest distance between an atom of the substrate and one of the film.", "contact_potential_eV": "The film's work function less the substrate's, on the bare faces that join."}, "search": ["the learned potential PET-MAD, with D3's dispersion, relaxed 32 placings, and has a work of separation of 3.61 J/m² for this one", "IrGe ends, before relaxing and in one cell of its face, in Ge₂, Ir₄ at 1.0 Å, Ge₂ at 2.0 Å", "PtSi ends, before relaxing and in one cell of its face, in Si₂, Pt₂ at 0.9 Å, Pt₂ at 1.2 Å, Si₂ at 2.1 Å"], "other_endings": [], "bonding": "shortest distance across 2.34 Å (Si–Ir, the film's atom first); contacts within 1.17 times their covalent radii and 0.7 Å of both atoms' shortest: Si–Ir 10.0 per nm² at 2.34–2.45 Å, Pt–Ge 10.0 per nm² at 2.58–2.76 Å, Pt–Ir 5.0 per nm² at 2.99 Å", "structure": {"cell_A": [[5.56, 0.0, 0.0], [0.0, 7.192, 0.0], [0.0, 0.0, 38.4]], "symbols": "Ge Ge Ir Ir Ir Ir Ge Ge Ge Ge Ir Ir Ir Ir Ge Ge Ge Ge Ir Ir Ir Ir Ge Ge Ge Ge Ir Ir Ir Ir Ge Ge Si Si Pt Pt Pt Pt Si Si Si Si Pt Pt Pt Pt Si Si Si Si Pt Pt Pt Pt Si Si Si Si Pt Pt Pt Pt Si Si", "substrate_atoms": 32, "positions_from_the_learned_potential_A": [[1.79, 0.15, 7.68], [0.99, 3.74, 7.69], [2.81, 2.23, 8.42], [5.53, 5.83, 8.42], [2.74, 5.28, 8.58], [0.04, 1.69, 8.58], [3.85, 0.16, 9.46], [4.48, 3.76, 9.46], [1.67, 1.91, 10.54], [1.11, 5.51, 10.54], [2.78, 3.94, 11.44], [5.56, 0.34, 11.44], [2.78, 7.1, 11.7], [5.55, 3.51, 11.69], [3.84, 1.95, 12.58], [4.5, 5.54, 12.58], [1.72, 3.66, 13.64], [1.05, 0.07, 13.64], [2.77, 5.71, 14.52], [0.01, 2.12, 14.52], [2.79, 1.63, 14.8], [5.54, 5.24, 14.8], [3.81, 3.7, 15.67], [4.53, 0.1, 15.67], [1.71, 5.42, 16.71], [1.07, 1.83, 16.71], [2.76, 0.28, 17.63], [0.01, 3.88, 17.62], [2.76, 3.38, 17.95], [0.01, 6.98, 17.95], [3.8, 5.46, 18.66], [4.54, 1.86, 18.66], [4.58, 1.97, 30.72], [3.76, 5.56, 30.72], [2.78, 3.45, 29.93], [5.55, 7.04, 29.92], [2.81, 0.45, 29.73], [5.52, 4.05, 29.72], [1.03, 1.94, 29.02], [1.75, 5.54, 29.02], [4.52, 0.16, 27.81], [3.82, 3.76, 27.81], [2.79, 1.65, 26.96], [5.55, 5.24, 26.94], [2.75, 5.85, 26.76], [0.02, 2.25, 26.74], [0.99, 0.12, 25.89], [1.79, 3.72, 25.9], [4.55, 5.51, 24.76], [3.78, 1.91, 24.77], [2.79, 6.97, 23.96], [5.54, 3.37, 23.95], [2.76, 3.98, 23.71], [0.01, 0.38, 23.7], [1.01, 5.45, 22.86], [1.77, 1.85, 22.86], [4.58, 3.68, 21.73], [3.76, 0.09, 21.73], [2.8, 5.15, 21.0], [5.53, 1.56, 20.99], [2.72, 2.15, 20.69], [0.05, 5.75, 20.69], [1.05, 3.66, 19.72], [1.73, 0.06, 19.72]], "relaxed_positions_A": [[1.79, 0.15, 7.68], [0.99, 3.74, 7.69], [2.81, 2.23, 8.42], [5.53, 5.83, 8.42], [2.74, 5.28, 8.58], [0.04, 1.69, 8.58], [3.85, 0.16, 9.46], [4.48, 3.76, 9.46], [1.67, 1.91, 10.54], [1.11, 5.51, 10.54], [2.78, 3.94, 11.44], [5.56, 0.34, 11.44], [2.78, 7.1, 11.7], [5.55, 3.51, 11.69], [3.84, 1.95, 12.58], [4.5, 5.54, 12.58], [1.73, 3.65, 13.64], [1.05, 0.05, 13.64], [2.78, 5.71, 14.52], [0.0, 2.12, 14.52], [2.8, 1.62, 14.79], [5.54, 5.22, 14.79], [3.8, 3.69, 15.67], [4.54, 0.09, 15.67], [1.7, 5.42, 16.7], [1.08, 1.83, 16.7], [2.77, 0.28, 17.62], [0.01, 3.88, 17.62], [2.76, 3.38, 17.97], [0.02, 6.97, 17.97], [3.8, 5.46, 18.66], [4.54, 1.86, 18.66], [4.57, 2.02, 30.76], [3.76, 5.62, 30.76], [2.78, 3.5, 29.97], [5.55, 7.09, 29.97], [2.81, 0.51, 29.78], [5.52, 4.1, 29.77], [1.03, 2.0, 29.06], [1.75, 5.59, 29.06], [4.52, 0.21, 27.85], [3.82, 3.81, 27.85], [2.79, 1.71, 27.0], [5.55, 5.29, 26.99], [2.75, 5.91, 26.8], [0.02, 2.3, 26.78], [0.99, 0.18, 25.94], [1.79, 3.78, 25.94], [4.57, 5.53, 24.79], [3.77, 1.93, 24.8], [2.83, 7.0, 24.0], [5.51, 3.4, 23.99], [2.73, 4.01, 23.74], [0.04, 0.41, 23.73], [1.02, 5.49, 22.86], [1.75, 1.89, 22.86], [4.58, 3.68, 21.73], [3.75, 0.08, 21.73], [2.83, 5.15, 21.03], [5.51, 1.55, 21.03], [2.7, 2.14, 20.69], [0.08, 5.73, 20.69], [1.05, 3.66, 19.71], [1.73, 0.06, 19.71]], "largest_force_eV_per_A": 0.025}, "run_times": ["structure search with the learned potential PET-MAD and D3 (64 atoms): 127 s on 16 vCPUs (AMD EPYC).", "r²SCAN+rVV10 relaxation of a slab in our DFT code, 3 runs (32 to 64 atoms): 53 to 147 s each on 16 vCPUs (Intel Xeon).", "r²SCAN+rVV10 single point of a slab in our DFT code, 3 runs (32 to 64 atoms): 56 to 228 s each on 16 vCPUs (Intel Xeon)."]}